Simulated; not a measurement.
{"formula": "Ag3AsS3", "space_group": "R3c", "property": "vacancy", "of": {"defect": "Ag vacancy", "charge": 0}, "method": {"name": "r²SCAN supercell, relaxed in a fixed cell", "program": "dft", "known_error": "In 25 pure metals the vacancy's energy was 0.3 eV from the measured one on average and up to 1.1 eV off, and five vacancies other than O's in compounds with a gap were 0.2 to 1.1 eV too low; no alloy or metallic compound was checked, and of magnetic compounds only two oxides, whose O vacancies were 0.3 and 0.9 eV too high."}, "notes": ["It is in a supercell of 70 atoms that repeats every 10.7 Å.", "In the compound the chemical potential of Ag is at most its element's, and wherever it is lower, the vacancy costs less by as much.", "This functional tends to spread holes that may really be localised, with a distortion and a deep level, and no starting structure was made to localise a single one.", "Only the neutral defect was calculated, though in a crystal with a gap a charged one may cost less.", "The remaining notes are on the crystal's structure and ground state.", "r²SCAN puts Cu's and Ag's filled d levels too high, so such a compound's gap is typically 0.6 to 1.1 eV too narrow, and can close."], "caution": "Some of these results are doubtful; see the notes after them.", "structure": {"cell": {"a": 10.733, "c": 9.138}, "sites": [["Ag", "18b", 0.0374, 0.4135, 0], ["As", "6a", 0, 0, 0.1167], ["S", "18b", 0.2155, 0.0996, 0.9971]], "relaxed_in": "r²SCAN", "starting_structure": "a measured one from the Crystallography Open Database"}, "values": {"formation_energy_with_its_atom_put_in_its_element_eV": 0.31, "the_same_with_no_atom_moved_eV": 0.53, "element_as": "fcc Ag (space group Fm-3m)", "change_of_net_moment_muB": null}, "ground_state": {"method": "r²SCAN", "program": "dft", "energy_above_hull_meV_per_atom": 0, "magnetic_order": "none"}, "notes_on_the_results": {"notes": ["Relaxing moves the nearest atoms: 3 S by between 0.35 Å inwards and 0.26 Å outwards. The distances that shorten by 0.4 Å or more, to under 3.6 Å, are 1 Ag–Ag from 3.86 to 2.93 Å, 1 Ag–S from 3.51 to 2.54 Å and 1 Ag–S from 3.54 to 3.06 Å. One further Ag atom moves by 1.3 Å.", "It has no moment in this cell, where both spins share an odd number of electrons equally, though a lone vacancy would have at least one unpaired. The crystal's gap in r²SCAN is 1.34 eV, and the vacancy leaves 1.0 holes in the valence band or near it. Electrons or holes crowd the band of so small a cell, and an estimate of that, 0.25 eV, has been taken off the energy. Even so, the vacancy's energy can lie 0.5 eV from a lone one's.", "A learned potential (PET-OMat) gave DFT its first guess. It also pushed the atoms around this vacancy to look for other minima, and the lowest that it reached in that way led DFT to the form that counts. Such a search can miss a still lower one. Also relaxed: the same site from its first guess, 0.02 eV higher (its largest move is Ag's 0.71 Å and its shortest new contact is Ag–S at 2.87 Å)."]}, "run_times": {"this_property": ["The learned potential PET-OMat, relaxations of a supercell with a vacancy (69 atoms, 1 defect position): 43 s on 16 vCPUs (AMD EPYC).", "r²SCAN relaxation in a fixed cell, 4 runs (4 k-points): from 32 s (69 atoms, 6 steps) to 86 s (70 atoms, 8 steps) on 16 vCPUs, summing to 3.9 min.", "r²SCAN single point, 9 runs (69 atoms): from 17 s (4 k-points) to 82 s (16 k-points) on 16 vCPUs (Intel Xeon), summing to 6.9 min.", "r²SCAN single point, 2 runs (14 atoms): 14 s (20 k-points) and 27 s (80 k-points) on 4 vCPUs (Intel Xeon).", "Together these used 3.1 vCPU-hours.", "Its runs, timed or not, include those on the perfect crystal, but not any shared ones behind its element's energy."]}}